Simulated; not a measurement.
{"formula": "BaLaCuCoO5", "space_group": "P4mm", "property": "effective masses", "method": {"name": "r²SCAN+U without spin–orbit coupling or phonons, as the bare bands' conductivity masses, averaged over each edge's carriers at 300 K", "program": "The DFT code and BoltzTraP2 26.3.1", "known_error": "We have no test on magnets, whose masses depend strongly on the functional and the U."}, "notes": ["A carrier's mass is the harmonic mean over directions.", "The distance to the next band is the least at one k-point, among the states within 0.1 eV of the edge.", "The moments are held in their order, which a real crystal may have lost at 300 K. Another order, even of nearly the same energy, can halve or double a heavy mass.", "Values are capped at 50 mₑ. A heavier mass is only rough, and the interpolation's noise can make it far too light.", "These masses can depend strongly on the U, and with the same U two codes differed by a quarter in one of our tests. Real carriers in such a crystal may hop as small polarons, which are left out.", "The remaining notes are on the crystal's structure and ground state.", "r²SCAN+U can choose the wrong magnetic order, or give one to a crystal that really has none."], "caution": "Some of these results are doubtful; see the notes after them.", "values": {"electron_mass_mₑ": 0.99, "electron_masses_by_direction_mₑ": {"in the ab plane": 0.66, "along c": "over 50"}, "electron_density_of_states_mass_mₑ": 2.1, "effective_density_of_conduction_states_at_300_K_per_cm3": 7.8e+19, "distance_to_the_next_conduction_band_of_its_spin_eV": 1.01, "hole_mass_mₑ": 0.6, "hole_masses_by_direction_mₑ": {"in the ab plane": 0.4, "along c": "over 50"}, "hole_density_of_states_mass_mₑ": 2.7, "effective_density_of_valence_states_at_300_K_per_cm3": 1.1e+20, "distance_to_the_next_valence_band_of_its_spin_eV": 0.52}, "structure": {"cell": {"a": 3.944, "c": 7.744}, "sites": [["Ba", "1a", 0, 0, 0], ["La", "1a", 0, 0, 0.4837], ["Cu", "1b", 0.5, 0.5, 0.2546], ["Co", "1b", 0.5, 0.5, 0.741], ["O", "1b", 0.5, 0.5, 0.9701], ["O", "2c", 0.5, 0, 0.2761], ["O", "2c", 0.5, 0, 0.6791]], "relaxed_in": "r²SCAN+U (U = 2.3 eV on Co)", "starting_structure": "a calculated one from the Open Quantum Materials Database"}, "ground_state": {"method": "r²SCAN+U", "program": "dft", "energy_above_hull_meV_per_atom": 0, "magnetic_order": "antiferromagnetic"}, "notes_on_the_results": {"notes": ["Electrons: 0.66 mₑ in the ab plane and 92 along c, with a harmonic mean of 0.99. Their density-of-states mass, with all bands and valleys, is 2.14 mₑ. At the edge's own wavevector, the next band of its spin lies 1.12 eV higher. Among the states within 0.1 eV of the edge, that vertical distance falls to about 1.01 eV.", "Holes: 0.40 mₑ in the ab plane and 760 along c, with a harmonic mean of 0.60. Their density-of-states mass, with all bands and valleys, is 2.68 mₑ. At the edge's own wavevector, the next band of its spin lies 0.63 eV lower. Among the states within 0.1 eV of the edge, that vertical distance falls to about 0.52 eV.", "The gap of these bands, 0.40 eV, is well under HSE06's, 2.43, but HSE06 can overstate the gaps of such compounds, so either may be the nearer.", "The real crystal may be a metal, without these band edges.", "The magnetic cell is twice as large as the crystal's primitive cell. That folds the bands, so the next band can be the same one, brought from another wavevector.", "The remaining notes are on the crystal's structure and ground state.", "The crystal has moments on Cu, which has no U, and in our tests on such compounds the gap in r²SCAN+U was typically a third of HSE06's."]}, "run_times": {"this_property": ["r²SCAN+U single point with band energies, 6 runs (18 atoms, 147 k-points, spin-polarised): from 19 s (bands at 30 k-points) to 87 s (bands at 320 k-points) on 16 vCPUs (AMD EPYC), summing to 6.7 min.", "r²SCAN+U single point with band energies (18 atoms, 147 k-points, bands at 1 k-point, spin-polarised): 32 s on 4 vCPUs (AMD EPYC).", "BoltzTraP2, band interpolation and Boltzmann transport (18 atoms, 4 bands, 655 irreducible k-points): 17 s on 4 vCPUs (AMD EPYC).", "Together these used 1.9 vCPU-hours."]}}